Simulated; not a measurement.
{"formula": "LiPuRuRh", "space_group": "F-43m", "property": "Mössbauer parameters", "of": {"nucleus": "99Ru"}, "method": {"name": "r²SCAN", "program": "dft", "known_error": "In our tests its isomer shifts missed 11 measured ones by 0.06 mm/s on average, of a range of 1.9."}, "notes": ["The parameters are for atoms at rest. Velocities are for the γ ray of 89.4 keV.", "The hyperfine field rests on the calculated magnetic order, leaves out its orbital and dipolar parts, which can be as large, and isn't given as a value. In our tests on two oxides, with parallel spins, it was 0.9 and 2.9 times the measured one.", "The isomer shift is against Ru metal, from the density at the nucleus by a straight line that is fitted to the measured shifts of 11 sites. Four of those are complex ions, which we calculated in salts of our own choice.", "The values leave out spin–orbit coupling.", "The remaining notes are on the crystal's structure and ground state.", "A partly filled 5f shell has several states in r²SCAN, and a calculation can end in one that is up to 0.1 eV per atom above the lowest, with another gap and another ranking of the magnetic orders. In our tests, r²SCAN's volumes for metals with moments on plutonium ran from 6% too small to 10% too large.", "The ground state's moments on plutonium are the spins alone, without the orbital moments that spin–orbit coupling brings. The real moments on plutonium, and their order, may be quite different, and in many such metals they vanish.", "DFT can miss strong correlation in the 5f bands of plutonium, so the real states at the Fermi level may be quite different.", "The magnetic orders were compared without spin–orbit coupling, which is strong on Ru, and can change which is lowest.", "r²SCAN can give a metal moments that are too large, or that the real one lacks, and can choose the wrong order."], "caution": "The crystal's structure or ground state is in some doubt; see the notes after the results.", "structure": {"cell": {"a": 6.308}, "sites": [["Li", "4a", 0, 0, 0], ["Pu", "4b", 0.5, 0.5, 0.5], ["Ru", "4c", 0.25, 0.25, 0.25], ["Rh", "4d", 0.75, 0.75, 0.75]], "relaxed_in": "r²SCAN", "starting_structure": "a calculated one from the Open Quantum Materials Database"}, "values": {"sites": {"Ru": {"isomer_shift_mm_per_s": -0.43, "quadrupole_coupling_mm_per_s": 0, "contact_hyperfine_field_T": null}}}, "ground_state": {"method": "r²SCAN", "program": "dft", "energy_above_hull_meV_per_atom": 52, "magnetic_order": "ferrimagnetic"}, "notes_on_the_results": {"notes": ["At Ru the calculation gives a contact hyperfine field of +70.2 T, counted as positive along the crystal's net spin moment.", "By Löwdin's projections, Ru's d orbitals hold 7.44 electrons. These counts move charge from anions to cations, so they compare only between sites with like neighbours, and to about 0.03 electron.", "The remaining notes are on the crystal's structure and ground state.", "Spin–orbit coupling takes the ground state's density of states at the Fermi level from 0.86 to 1.15 per eV per atom. So large a change may come from a sharp peak, and is then unreliable."]}, "run_times": {"this_property": ["r²SCAN single point with electric field gradients (4 atoms, 25×25×25 k-mesh, spin-polarised): 1.7 min on 16 vCPUs (Intel Xeon).", "r²SCAN single point with electric field gradients (4 atoms, 18×18×18 k-mesh, spin-polarised): 77 s on 4 vCPUs (Intel Xeon).", "r²SCAN single point (4 atoms, 15×15×15 k-mesh, spin-polarised): 52 s on 4 vCPUs (Intel Xeon).", "Together these used 36 vCPU-minutes."]}}